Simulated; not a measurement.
{"material": "an amorphous solid of 65.0% TeO₂, 15.0% Li₂O, 20.0% ZnO by moles", "nominal_atomic_percent": {"Li": 10.71, "O": 58.93, "Te": 23.21, "Zn": 7.14}, "how_its_cells_were_made": "The learned potential PET-MAD-S 1.6 cooled 6 melts of about 99 atoms (starting temperature 3400 to 3700 K) at 94 to 100 K/ps, with its pressure corrected to DFT's, to 45% of their starting temperature, and then to 300 K in a few ps. VASP, in r²SCAN+rVV10 without spin, then relaxed each glass's atoms and volume at 0 K. Springs kept the hot anions from pairing. So fast a quench leaves more disorder than a real glass has, and the composition may really crystallise or unmix.", "cell": "Number 1 of 6. One cell's values scatter about the glass's.", "atoms_in_the_cell": {"Li": 10, "O": 58, "Te": 23, "Zn": 7}, "structure": {"method": "A learned potential's quench, last relaxed in r²SCAN+rVV10 by our DFT code.", "cubic_cell_side_angstrom": 11.293, "positions_angstrom": {"Li": [[2.57, 3.42, 1.49], [2.5, 3.46, 7.93], [6.71, 10.58, 10.56], [4.55, 5.05, 8.44], [11.06, 6.04, 2.87], [5.81, 6.84, 5.74], [5.46, 0.21, 4.68], [5.37, 9.03, 7.86], [2.46, 0.97, 5.94], [8.82, 0.96, 10.69]], "O": [[4.57, 3.29, 7.79], [1.54, 6.67, 2.6], [3.29, 7.59, 4.83], [9.47, 4.93, 8.74], [0.36, 3.22, 9.05], [2.91, 7.02, 10.85], [5.18, 1.71, 3.41], [8.5, 6.7, 11.07], [11.01, 10.47, 2.19], [9.4, 9.18, 5.19], [0.91, 0.56, 4.58], [6.87, 8.08, 7.07], [0.91, 8.95, 4.07], [2.23, 0.14, 2.14], [7.53, 0.52, 8.81], [7.33, 1.76, 1.62], [8.0, 9.28, 9.91], [3.15, 0.48, 10.28], [2.58, 5.44, 8.52], [4.18, 2.43, 0.91], [8.42, 10.92, 0.68], [7.4, 3.17, 4.06], [4.32, 10.2, 3.71], [4.39, 5.78, 6.57], [9.31, 2.76, 10.49], [1.89, 3.11, 3.25], [6.26, 8.05, 4.35], [10.11, 0.08, 9.44], [9.57, 7.41, 7.4], [6.3, 10.59, 6.56], [8.13, 4.37, 1.26], [11.25, 9.99, 6.91], [3.65, 5.09, 1.43], [2.71, 10.32, 6.33], [6.73, 2.12, 6.56], [10.74, 4.97, 0.68], [2.76, 2.89, 9.74], [4.02, 7.52, 2.16], [1.11, 2.53, 0.52], [7.79, 8.48, 1.41], [4.89, 4.53, 10.35], [9.37, 0.69, 6.73], [9.38, 3.67, 5.77], [1.55, 0.95, 7.77], [0.38, 6.8, 9.78], [10.11, 4.3, 3.19], [5.01, 10.84, 0.8], [10.04, 6.41, 4.74], [2.64, 3.07, 5.98], [6.3, 6.12, 1.8], [7.47, 5.62, 6.31], [5.16, 10.02, 9.52], [3.74, 8.12, 7.86], [6.99, 10.48, 3.71], [4.42, 1.21, 6.02], [10.52, 7.77, 2.06], [1.55, 5.38, 4.9], [9.41, 0.87, 3.95]], "Te": [[1.13, 3.57, 4.87], [1.59, 10.38, 7.81], [4.75, 3.08, 5.96], [1.76, 5.66, 10.25], [9.06, 9.22, 0.14], [7.85, 6.68, 7.82], [5.77, 9.19, 2.94], [3.84, 10.1, 10.82], [0.79, 8.74, 2.19], [2.88, 6.85, 6.87], [0.59, 0.85, 2.72], [8.65, 4.86, 4.57], [9.02, 10.7, 8.11], [3.14, 6.2, 3.44], [5.89, 0.75, 7.63], [8.15, 6.47, 1.62], [9.82, 3.5, 1.36], [1.25, 1.69, 10.18], [9.75, 3.09, 8.69], [6.26, 2.98, 2.49], [4.59, 2.67, 10.4], [4.62, 6.42, 0.58], [10.63, 7.87, 5.79]], "Zn": [[8.26, 0.24, 2.57], [4.06, 0.69, 2.18], [10.06, 5.88, 10.35], [7.42, 9.27, 5.45], [10.45, 11.07, 5.24], [8.48, 1.88, 5.36], [2.73, 9.51, 4.59]]}}, "density": {"method": "The volume that VASP's r²SCAN+rVV10 gave after the learned potential's quench.", "known_error": "It was 4% from the measured density (root mean square) in 45 oxide glasses and dense films.", "g_per_cm3": 5.06}, "thermal_conductivity": {"method": "Calculated by the harmonic theory of Allen and Feldman, in r²SCAN+rVV10 without spin, by our plane-wave PAW DFT code. That relaxed the cell's atoms again at its volume, to 0.003 eV/Å, and found its force constants by perturbation theory, at 500 eV and Γ. They were interpolated to 4×4×4 wavevectors, with the long-ranged forces of the Born charges. A mode's diffusivity sums its couplings to the others by the heat flux, and we gave that sum's delta function a Gaussian's standard deviation of 0.99 meV, which is four spacings of the lower half of the modes. The modes have Bose–Einstein statistics, and the structure is frozen at every temperature. Anharmonicity, the long free paths of sound waves, any electrons' heat and a film's interfaces are left out.", "known_error": "It usually reads low, and it failed its check on films. For about 55 bulk oxide glasses at room temperature, it gave a median 0.8 of the measured value, and 0.65 to 1.1 for eight in ten. About a quarter of those were measured as diffusivities, which we multiplied by our own heat capacities. For 19 oxide and nitride films the median was 0.8 too, but that range was 0.5 to 1.6, and it predicted the changes between one laboratory's films no better than assuming none. In–Zn and In–Ga–Zn oxides read 0.45 to 0.75, and no oxide of Hf or Zr could be checked. Other temperatures are nearly unchecked, and the cold values can be much lower still, as Si₃N₄'s was at 100 K.", "at_300_k_w_per_m_k": 0.539, "along_x_y_and_z_at_300_k_w_per_m_k": [0.528, 0.56, 0.53], "by_temperature_w_per_m_k": {"100 K": 0.316, "150 K": 0.405, "200 K": 0.466, "250 K": 0.509, "300 K": 0.539, "400 K": 0.577, "500 K": 0.598, "600 K": 0.611}}, "dielectric_response": {"method": "Perturbation theory in r²SCAN+rVV10 by our DFT code, on a shifted 2×2×2 mesh, with the ions' part from the harmonic modes at Γ. One soft mode can dominate that part in a cell.", "known_error": "These weren't themselves checked against measurements. In 356 oxide cells both constants were a median 2% above those of a method in VASP, whose static constant erred by about 25% against measured oxides. That one was 1.6 to 1.8 times too high for five of nine films with much La or Zr, and only 0.4 to 0.6 of the four highest measured constants, those of Nb₂O₅, SrTa₂O₆, LaLuO₃ and a bismuth borate.", "electronic_dielectric_constant": 4.08, "static_dielectric_constant": 18.2, "mean_born_charges_e": {"Li": 1.12, "O": -2.0, "Te": 3.86, "Zn": 2.3}}, "run_times": ["r²SCAN+rVV10 relaxation, perturbation theory with a field and Allen–Feldman sums in our DFT code (98 atoms): 908 s on 16 vCPUs (AMD EPYC)."]}